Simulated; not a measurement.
{"formula": "Ta4Ir5Sb5", "space_group": "I-4", "property": "elastic stiffness", "method": {"name": "r²SCAN, from the stresses under strains of about 1% with the atoms relaxed, at 0 K", "program": "dft", "known_error": "In our tests of r²SCAN on semiconductors and insulators without moments, the bulk modulus was typically 6% from the measured one (167 crystals), and the shear modulus 4%, mostly too high (57)."}, "notes": ["The constants are the independent ones, in Voigt's notation, with x along a and y in the plane of a and b.", "The first three moduli are a polycrystal's, as Hill's means of Reuss's and Voigt's bounds, and they give the sound speeds and the Debye temperature. The hydrostatic bulk modulus is a single crystal's, in the limit of zero pressure. The minimum conductivity is Cahill's estimate of what vibrations alone would carry in the same solid fully disordered, at high temperature, and isn't the crystal's.", "An elastically stable crystal can still have unstable vibrations.", "The values leave out spin–orbit coupling."], "caution": "The crystal's structure or ground state is in some doubt; see the notes after the results.", "structure": {"cell": {"a": 9.732, "c": 6.221}, "sites": [["Ta", "8g", 0.0974, 0.1983, 0.2538], ["Ir", "2a", 0, 0, 0], ["Ir", "8g", 0.1089, 0.715, 0.4758], ["Sb", "2c", 0, 0.5, 0.25], ["Sb", "8g", 0.089, 0.2185, 0.7572]], "relaxed_in": "r²SCAN", "starting_structure": "a calculated one from the Open Quantum Materials Database"}, "values": {"bulk_modulus_GPa": 173, "shear_modulus_GPa": 69.3, "young_modulus_GPa": 183, "poisson_ratio": 0.32, "elastically_stable": true, "elastic_constants_GPa": {"C11": 254, "C12": 128, "C13": 135, "C33": 256, "C44": 80.8, "C66": 68.2, "C16": -10.8}, "density_g_per_cm3": 12.9, "hydrostatic_bulk_modulus_GPa": 173, "bulk_modulus_bounds_GPa": [173, 173], "shear_modulus_bounds_GPa": [68.3, 70.3], "universal_anisotropy_index": 0.14, "bulk_over_shear_modulus": 2.5, "young_moduli_along_x_y_z_GPa": [162, 162, 160], "linear_compressibilities_along_x_y_z_per_TPa": [1.97, 1.97, 1.82], "longitudinal_sound_speed_km_per_s": 4.54, "transverse_sound_speed_km_per_s": 2.32, "mean_sound_speed_km_per_s": 2.59, "debye_temperature_K": 280, "minimum_lattice_thermal_conductivity_W_per_m_K": 0.67}, "ground_state": {"method": "r²SCAN", "program": "dft", "energy_above_hull_meV_per_atom": 0, "magnetic_order": "none"}, "notes_on_the_results": {"notes": ["The remaining notes are on the crystal's structure and ground state.", "Without spin–orbit coupling, a narrow gap in r²SCAN of a compound of Sb, Te, Hg or Tl can be too wide as well as too narrow."]}, "run_times": {"this_property": ["r²SCAN relaxation in a fixed cell for the elastic constants, 5 runs (14 atoms, 81 k-points): from 8 s (1 step) to 47 s (5 steps) on 16 vCPUs (AMD EPYC), summing to 2.5 min."]}}